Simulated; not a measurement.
{"formula": "RuBiAsO", "space_group": "P4/nmm", "property": "electric field gradients and quadrupole couplings", "method": {"name": "r²SCAN", "program": "dft", "known_error": "In our tests on 74 crystals, 83 quadrupole couplings of various elements lay typically 10% from the measured ones, and within 25% four times in five, though small ones can be far off."}, "notes": ["The gradients are for atoms at rest. Vzz is the tensor's principal value of largest size. A coupling is the size of eQVzz/h, for the isotope's tabulated quadrupole moment Q (Stone, IAEA, INDC(NDS)-0833, 2021, and for Bi arXiv:2503.19488). The gradients are calculated with harder PAW data than usual, which can change the gradients at elements other than Bi by about a tenth.", "Spin–orbit coupling is left out, which can move the gradients at and beside Bi. In our tests it moved some heavy elements' by next to nothing, and Bi's in Bi₂Se₃ by over half."], "caution": "Some of these results are doubtful; see the notes after them.", "values": {"sites": {"Ru": {"Vzz_1e21_V_per_m2": 6.63, "asymmetry": 0.0, "isotope": "101Ru", "quadrupole_coupling_size_MHz": 73.7, "highest_NQR_line_MHz": 22.1}, "Bi": {"Vzz_1e21_V_per_m2": -9.81, "asymmetry": 0.0, "Vzz_axis": "along c", "isotope": "209Bi", "quadrupole_coupling_size_MHz": 100, "highest_NQR_line_MHz": 16.7}, "As": {"Vzz_1e21_V_per_m2": -5.1, "asymmetry": 0.0, "isotope": "75As", "quadrupole_coupling_size_MHz": 38.4, "highest_NQR_line_MHz": 19.2}, "O": {"Vzz_1e21_V_per_m2": -1.56, "asymmetry": 0.0, "isotope": "17O", "quadrupole_coupling_size_MHz": 0.963, "highest_NQR_line_MHz": 0.289}}}, "structure": {"origin_choice": 2, "cell": {"a": 4.078, "c": 8.46}, "sites": [["Ru", "2a", 0.75, 0.25, 0], ["Bi", "2c", 0.25, 0.25, 0.3602], ["As", "2c", 0.25, 0.25, 0.8478], ["O", "2b", 0.75, 0.25, 0.5]], "relaxed_in": "r²SCAN", "starting_structure": "a calculated one from the Open Quantum Materials Database"}, "ground_state": {"method": "r²SCAN", "program": "dft", "energy_above_hull_meV_per_atom": 125, "magnetic_order": "none"}, "notes_on_the_results": {"notes": ["By Löwdin's projections, Bi's p orbital along the axis of Vzz holds 0.66 electrons, and the two across it 0.59 each on average. These counts move charge from anions to cations, so they compare only between sites with like neighbours, and to about 0.03 electron. In our tests an imbalance of under 0.2 electron followed the gradient poorly.", "At Ru, As and O, a coarser mesh of k-points may change the gradient by up to a quarter, or by 0.04 × 10²¹ V/m² where it is small."]}, "run_times": {"this_property": ["r²SCAN single point with electric field gradients (8 atoms, 2,744 k-points, 800 eV cutoff): 44 s on 16 vCPUs (Intel Xeon).", "r²SCAN single point with electric field gradients (8 atoms, 1,280 k-points, 800 eV cutoff): 2.2 min on 4 vCPUs (Intel Xeon).", "r²SCAN single point (8 atoms, 576 k-points): 27 s on 4 vCPUs (Intel Xeon).", "Together these used 22 vCPU-minutes."]}}